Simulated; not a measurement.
{"formula": "BaAg2", "space_group": "P6/mmm", "property": "surface energy and work function", "of": {"face": "(1 0 -1 0)", "termination": "Ag, with Ba at 1.40 Å beneath it as cut"}, "method": {"name": "r²SCAN on a slab", "program": "dft", "known_error": "In our r²SCAN tests, work functions were 0.2 eV too low on average and up to 0.7 (37 faces of 16 crystals), and five elements' mean surface energies within 21% of measurement; compounds' are untested."}, "notes": ["The surface stress is rough: in our test on one face of a metal, it went from 0.8 to 1.9 N/m with the mesh and the thickness.", "The cut breaks 18.9 Ba–Ag (3.55 Å) and 9.4 Ag–Ag (2.81 Å) bonds per nm², for the two new faces together.", "The slab is bare and stoichiometric. A learned potential (PET-OMat) chose its cut and starting positions, from which r²SCAN relaxed it. A reconstruction may have been missed, and no other thickness was tried."], "caution": "The crystal's structure or ground state is in some doubt; see the notes after the results.", "values": {"surface_energy_J_per_m2": 0.73, "work_function_eV": 3.75, "tensile_surface_stress_averaged_over_directions_N_per_m": 0.4, "outer_atoms_move_out_from_slab_middle_A": {"Ag": -0.07}}, "structure": {"cell": {"a": 4.859, "c": 4.363}, "sites": [["Ba", "1a", 0, 0, 0], ["Ag", "2d", "1/3", "2/3", 0.5]], "relaxed_in": "r²SCAN", "starting_structure": "a measured one from the Crystallography Open Database", "slab": {"atoms": 12, "thickness_A": 16.8, "surface_cell": {"a": 4.36, "b": 4.86, "gamma": 90.0}}}, "ground_state": {"method": "r²SCAN", "program": "dft", "energy_above_hull_meV_per_atom": 0, "magnetic_order": "none"}, "notes_on_the_results": {"notes": ["The remaining notes are on the crystal's structure and ground state.", "The crystal's relaxation moved far from the starting structure.", "Its volume ends 6% larger than in the measured structure from which it began, which is beyond the usual error.", "The crystal's relaxation began in space group Imma with 6 atoms in the primitive cell, and ended within 0.03 Å of the higher symmetry of space group P6/mmm."]}, "run_times": {"this_property": ["The learned potential PET-OMat, first guess at the structure, which DFT may not use (3 atoms): 8 s on 4 vCPUs (AMD EPYC).", "The learned potential PET-OMat, screening and relaxations of candidate slabs, 3 runs (at most 112 atoms): from 22 s (1 face) to 75 s (12 faces) on 16 vCPUs (Intel Xeon), summing to 2.0 min.", "r²SCAN relaxation in a fixed cell, 4 runs (cell with vacuum): from 12 s (12 atoms, 64 k-points, 4 steps) to 39 s (24 atoms, 40 k-points, 4 steps) on 16 vCPUs (AMD EPYC), summing to 97 s.", "r²SCAN single point, 4 runs: from 16 s (6 atoms, 1,260 k-points) to 41 s (24 atoms, 84 k-points, cell with vacuum) on 16 vCPUs (AMD EPYC), summing to 1.7 min.", "r²SCAN single point, 4 runs: from 11 s (3 atoms, 2,160 k-points) to 87 s (3 atoms, 3,168 k-points) on 4 vCPUs (AMD EPYC), summing to 2.6 min.", "Together these used 97 vCPU-minutes.", "These runs were for 4 cuts of its faces together."]}}